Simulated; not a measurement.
{"material": "amorphous Al₂O₃", "defect": "interstitial C", "method": "These results are calculated by density functional theory, in the hybrid HSE06 unless a key names another functional. The film is modelled by 6 periodic cells, with no surface, which were chosen from 8 for a low energy and a wide gap. First the learned potential PET-MAD-S 1.6 quenched them from the melt at about 60 K/ps, with springs to keep hot anions from pairing. r²SCAN then aged each by keeping whichever of over 100 local disturbances lowered it, and r²SCAN+rVV10 relaxed it to zero stress. Plain r²SCAN then relaxed its atoms once more. Each site is a random hollow of a cell. The film only relaxes about the defect, and isn't melted or annealed with it, so an impurity that was there during growth may be bonded otherwise. The search can move the defect by a bond or more, and to another place at each charge. Our plane-wave PAW DFT code relaxed each charge at fixed volume and spin, first in r²SCAN (500 eV) from distorted starts and from the neighbouring charges' structures, and then in HSE06 (450 eV) from the best of those, at the k-point (¼, ¼, ¼), with Γ too for the band edges. Spin–orbit coupling and zero-point motion are left out. Charged cells have Kumagai and Oba's correction, and vertical levels that of Gake et al., both in our own code, with the film's dielectric constants from perturbation theory in r²SCAN, at Γ in one to three of its cells.", "known_error": "In our tests, mostly on vacancies, H and main-group guests in oxides and nitrides, a site's thermodynamic level in HSE06 moved by 0.05 eV in VASP at the same structures (root mean square), by 0.2 in a cell four times as large, and by 0.2 with 60% more starts, which moved a mean of six sites by 0.1. Most hardly moved, and a few by 1 eV or more. Those starts moved HSE06's vertical levels by 0.4 eV, and formation energies in both HSE06 and r²SCAN by 0.2, apart from two sites in Si₃N₄. Where we compared them, HSE06's gaps of such cells lay from about 1.5 eV under measured ones (SiO₂ and AlN) to about 1 over (Nb₂O₅), so whether a level near an edge is in a real film's gap isn't settled.", "check_against_measurements": "In HSE06, eleven vertical levels in amorphous oxides were 0.9 eV from measured absorption, photoemission and detrapping energies (root mean square), which misses our bar of 0.6, though an absorption also has the attraction that these leave out. The error in a change was 1.2 eV, against 2.1 for predicting none. HSE06's thermodynamic levels in two silicate glasses failed against redox potentials in melts: under 80% of pairs were in order, and changes were worse than predicting none. A melt compensates each charge and these cells don't, and the errors follow the defect's charge, by about 1 eV for each unit.", "definitions": "A level is the Fermi level at which two relaxed charges are equal in energy, whatever barrier lies between them. A vertical level keeps the atoms of its first charge, and has no attraction between electron and hole. Each method's edges are its own highest filled and lowest empty levels of the same cell with nothing added. They can be tail states, and they and the film's own traps can lie on the miscoordinated atoms that a fast quench leaves. U is the level at which a charge gains an electron less that at which it loses one. It is given only at sites where every carrier is on or beside the defect, and the spin on the C changes in both steps with no bond between anions made or broken, so its mean needn't be the difference of the mean levels. A carrier counts as spread if under about half of it lies in a sphere of 15 atoms' volume. So small a cell can't hold a shallow, hydrogen-like state. A state with no unpaired electron is spin-restricted. Each method has its own state of each charge, which is the lowest that it found, except that one with a spread carrier has to be 0.7 eV lower to count, and one with a carrier trapped elsewhere 0.5 eV. Charges that weren't tried can be lower, as the film itself can trap further carriers. A bond is any contact within 0.45 Å of the covalent radii's sum that no third atom bridges at over 80°. Formation energies have the Fermi level at the method's own valence edge, and exchange atoms with graphite. They leave out what the glass itself gained, where undoing the defect shows a gain. If the C held all the change, its formal valence would be the charge.", "charges_tried": ["+3", "+2", "+1", "0", "−1", "−2", "−3"], "charges_left_out_as_too_large_for_the_cell": ["+4", "−4"], "sites": 6, "levels": [{"charges": "+3/+2", "above_valence_edge_in_hse06_ev": {"mean": 0.48, "standard_deviation": 0.5, "sites": 6}, "below_conduction_edge_in_hse06_ev": {"mean": 4.99, "standard_deviation": 0.48, "sites": 6}, "above_valence_edge_by_site_in_hse06_ev": [0.78, -0.25, 1.1, 0.79, 0.11, 0.33], "above_valence_edge_in_r2scan_ev": {"mean": -0.36, "standard_deviation": 0.45, "sites": 6}, "notes_on_hse06": ["At 1 of the 6 sites it lies below the valence edge, so charge +3 is at best metastable."]}, {"charges": "+2/+1", "above_valence_edge_in_hse06_ev": {"mean": 3.6, "standard_deviation": 0.51, "sites": 6}, "below_conduction_edge_in_hse06_ev": {"mean": 1.86, "standard_deviation": 0.62, "sites": 6}, "above_valence_edge_by_site_in_hse06_ev": [3.43, 3.12, 3.3, 3.54, 4.58, 3.62], "above_valence_edge_in_r2scan_ev": {"mean": 2.62, "standard_deviation": 0.52, "sites": 6}}, {"charges": "+1/0", "above_valence_edge_in_hse06_ev": {"mean": 3.06, "standard_deviation": 0.64, "sites": 6}, "below_conduction_edge_in_hse06_ev": {"mean": 2.4, "standard_deviation": 0.59, "sites": 6}, "above_valence_edge_by_site_in_hse06_ev": [3.83, 3.71, 2.26, 2.46, 3.14, 2.96], "above_valence_edge_in_r2scan_ev": {"mean": 2.15, "standard_deviation": 0.58, "sites": 6}}, {"charges": "0/−1", "above_valence_edge_in_hse06_ev": {"mean": 3.94, "standard_deviation": 0.25, "sites": 6}, "below_conduction_edge_in_hse06_ev": {"mean": 1.52, "standard_deviation": 0.28, "sites": 6}, "above_valence_edge_by_site_in_hse06_ev": [4.09, 3.91, 3.58, 4.31, 3.95, 3.78], "above_valence_edge_in_r2scan_ev": {"mean": 2.98, "standard_deviation": 0.26, "sites": 6}}, {"charges": "−1/−2", "above_valence_edge_in_hse06_ev": {"mean": 4.27, "standard_deviation": 0.19, "sites": 6}, "below_conduction_edge_in_hse06_ev": {"mean": 1.2, "standard_deviation": 0.23, "sites": 6}, "above_valence_edge_by_site_in_hse06_ev": [4.25, 4.11, 4.44, 4.35, 4.46, 3.99], "above_valence_edge_in_r2scan_ev": {"mean": 3.44, "standard_deviation": 0.2, "sites": 6}, "notes_on_hse06": ["At 1 of the 6 sites neither charge is the lowest anywhere in the gap."]}, {"charges": "−2/−3", "above_valence_edge_in_hse06_ev": {"mean": 4.54, "standard_deviation": 0.61, "sites": 6}, "below_conduction_edge_in_hse06_ev": {"mean": 0.92, "standard_deviation": 0.54, "sites": 6}, "above_valence_edge_by_site_in_hse06_ev": [4.82, 5.47, 4.66, 3.64, 4.38, 4.29], "above_valence_edge_in_r2scan_ev": {"mean": 3.48, "standard_deviation": 0.61, "sites": 6}}, {"charges": "+2/0", "above_valence_edge_in_hse06_ev": {"mean": 3.33, "standard_deviation": 0.4, "sites": 6}, "below_conduction_edge_in_hse06_ev": {"mean": 2.13, "standard_deviation": 0.44, "sites": 6}, "above_valence_edge_by_site_in_hse06_ev": [3.63, 3.42, 2.78, 3.0, 3.86, 3.29], "above_valence_edge_in_r2scan_ev": {"mean": 2.39, "standard_deviation": 0.38, "sites": 6}}, {"charges": "−1/−3", "above_valence_edge_in_hse06_ev": {"mean": 4.4, "standard_deviation": 0.29, "sites": 6}, "below_conduction_edge_in_hse06_ev": {"mean": 1.06, "standard_deviation": 0.24, "sites": 6}, "above_valence_edge_by_site_in_hse06_ev": [4.53, 4.79, 4.55, 4.0, 4.42, 4.14], "above_valence_edge_in_r2scan_ev": {"mean": 3.46, "standard_deviation": 0.29, "sites": 6}}, {"charges": "0/−3", "above_valence_edge_in_hse06_ev": {"mean": 4.25, "standard_deviation": 0.18, "sites": 6}, "below_conduction_edge_in_hse06_ev": {"mean": 1.21, "standard_deviation": 0.13, "sites": 6}, "above_valence_edge_by_site_in_hse06_ev": [4.39, 4.5, 4.22, 4.1, 4.26, 4.02], "above_valence_edge_in_r2scan_ev": {"mean": 3.3, "standard_deviation": 0.19, "sites": 6}}], "vertical_levels": [{"from_charge": "+3", "to_charge": "+2", "above_valence_edge_in_hse06_ev": {"mean": 3.75, "standard_deviation": 1.13, "sites": 6}, "below_conduction_edge_in_hse06_ev": {"mean": 1.71, "standard_deviation": 1.07, "sites": 6}, "above_valence_edge_by_site_in_hse06_ev": [4.84, 2.3, 4.71, 4.72, 3.2, 2.77]}, {"from_charge": "+2", "to_charge": "+3", "above_valence_edge_in_hse06_ev": {"mean": -1.38, "sites": 1}, "below_conduction_edge_in_hse06_ev": {"mean": 6.81, "sites": 1}, "above_valence_edge_by_site_in_hse06_ev": [null, null, null, -1.38, null, null], "notes_on_hse06": ["At 5 of the 6 sites there is no value, as a carrier lay away from the defect, the orbital nearest the gap wasn't the defect's, the changed state wasn't found on it, or a calculation failed. The mean leaves such sites out.", "At 1 of the 6 sites it lies within the valence band."]}, {"from_charge": "+2", "to_charge": "+1", "above_valence_edge_in_hse06_ev": {"mean": 5.14, "standard_deviation": 0.21, "sites": 4}, "below_conduction_edge_in_hse06_ev": {"mean": 0.4, "standard_deviation": 0.26, "sites": 4}, "above_valence_edge_by_site_in_hse06_ev": [5.13, 4.86, 5.24, 5.34, null, null], "notes_on_hse06": ["At 2 of the 6 sites there is no value, as a carrier lay away from the defect, the orbital nearest the gap wasn't the defect's, the changed state wasn't found on it, or a calculation failed. The mean leaves such sites out."]}, {"from_charge": "+1", "to_charge": "+2", "above_valence_edge_in_hse06_ev": {"mean": 1.31, "standard_deviation": 1.07, "sites": 6}, "below_conduction_edge_in_hse06_ev": {"mean": 4.15, "standard_deviation": 1.11, "sites": 6}, "above_valence_edge_by_site_in_hse06_ev": [1.7, 1.54, 0.95, -0.51, 2.76, 1.43], "notes_on_hse06": ["At 1 of the 6 sites it lies within the valence band."]}, {"from_charge": "+1", "to_charge": "0", "above_valence_edge_in_hse06_ev": {"mean": 5.24, "standard_deviation": 1.02, "sites": 3}, "below_conduction_edge_in_hse06_ev": {"mean": 0.17, "standard_deviation": 1.05, "sites": 3}, "above_valence_edge_by_site_in_hse06_ev": [null, null, 5.76, 4.07, null, 5.89], "notes_on_hse06": ["At 3 of the 6 sites there is no value, as a carrier lay away from the defect, the orbital nearest the gap wasn't the defect's, the changed state wasn't found on it, or a calculation failed. The mean leaves such sites out.", "At 2 of the 6 sites it lies within the conduction band."]}, {"from_charge": "0", "to_charge": "+1", "above_valence_edge_in_hse06_ev": {"mean": 0.91, "standard_deviation": 0.63, "sites": 6}, "below_conduction_edge_in_hse06_ev": {"mean": 4.55, "standard_deviation": 0.53, "sites": 6}, "above_valence_edge_by_site_in_hse06_ev": [1.63, 1.71, 0.39, 0.92, 0.2, 0.63]}, {"from_charge": "0", "to_charge": "−1", "above_valence_edge_in_hse06_ev": {"mean": 5.79, "standard_deviation": 0.45, "sites": 6}, "below_conduction_edge_in_hse06_ev": {"mean": -0.32, "standard_deviation": 0.36, "sites": 6}, "above_valence_edge_by_site_in_hse06_ev": [6.39, 6.25, 5.29, 5.82, 5.51, 5.45], "notes_on_hse06": ["At 5 of the 6 sites it lies within the conduction band."]}, {"from_charge": "−1", "to_charge": "0", "above_valence_edge_in_hse06_ev": {"mean": 2.02, "standard_deviation": 0.47, "sites": 6}, "below_conduction_edge_in_hse06_ev": {"mean": 3.44, "standard_deviation": 0.57, "sites": 6}, "above_valence_edge_by_site_in_hse06_ev": [1.35, 1.86, 1.97, 2.67, 2.41, 1.86]}, {"from_charge": "−1", "to_charge": "−2", "above_valence_edge_in_hse06_ev": {"mean": 6.27, "standard_deviation": 0.49, "sites": 5}, "below_conduction_edge_in_hse06_ev": {"mean": -0.78, "standard_deviation": 0.58, "sites": 5}, "above_valence_edge_by_site_in_hse06_ev": [5.89, 5.65, 6.69, 6.77, null, 6.37], "notes_on_hse06": ["At 5 of the 6 sites it lies within the conduction band.", "At 1 of the 6 sites there is no value, as a carrier lay away from the defect, the orbital nearest the gap wasn't the defect's, the changed state wasn't found on it, or a calculation failed. The mean leaves such sites out."]}, {"from_charge": "−2", "to_charge": "−1", "above_valence_edge_in_hse06_ev": {"mean": 2.26, "standard_deviation": 0.35, "sites": 6}, "below_conduction_edge_in_hse06_ev": {"mean": 3.21, "standard_deviation": 0.21, "sites": 6}, "above_valence_edge_by_site_in_hse06_ev": [2.6, 2.57, 2.35, 2.35, 1.93, 1.74]}, {"from_charge": "−3", "to_charge": "−2", "above_valence_edge_in_hse06_ev": {"mean": 2.08, "standard_deviation": 0.51, "sites": 6}, "below_conduction_edge_in_hse06_ev": {"mean": 3.39, "standard_deviation": 0.47, "sites": 6}, "above_valence_edge_by_site_in_hse06_ev": [2.62, 2.6, 1.67, 1.44, 1.78, 2.34]}], "u_by_charge_in_hse06_ev": {"+2": {"mean": 3.12, "standard_deviation": 0.79, "sites": 6}, "+1": {"mean": -0.54, "standard_deviation": 0.84, "sites": 6}, "0": {"mean": 0.88, "standard_deviation": 0.63, "sites": 6}, "−1": {"mean": 0.33, "standard_deviation": 0.3, "sites": 6}, "−2": {"mean": 0.28, "standard_deviation": 0.69, "sites": 6}}, "states_in_hse06": [{"charge": "+3", "sites_by_where_its_carriers_lie": {"on or beside the defect": 6}, "sites_where_it_is_the_lowest_of_the_charges_tried_somewhere_in_the_gap": 5, "sites_by_unpaired_electrons": {"1": 6}, "sites_by_element_with_most_spin": {"C": 6}, "spin_on_the_added_C_where_the_state_has_unpaired_electrons": {"mean": 0.59, "standard_deviation": 0.1, "sites": 6}, "bonds_of_the_added_C": {"O": {"mean_number": 2.5, "mean_length_angstrom": 1.31}, "Al": {"mean_number": 0.2, "mean_length_angstrom": 2.16}}, "formation_energy_in_r2scan_ev": {"mean": 0.39, "standard_deviation": 0.89, "sites": 6}}, {"charge": "+2", "sites_by_where_its_carriers_lie": {"on or beside the defect": 6}, "sites_where_it_is_the_lowest_of_the_charges_tried_somewhere_in_the_gap": 6, "sites_by_unpaired_electrons": {"0": 6}, "bonds_of_the_added_C": {"O": {"mean_number": 2.0, "mean_length_angstrom": 1.29}, "Al": {"mean_number": 1.0, "mean_length_angstrom": 2.03}}, "formation_energy_in_r2scan_ev": {"mean": 0.03, "standard_deviation": 0.9, "sites": 6}}, {"charge": "+1", "sites_by_where_its_carriers_lie": {"on or beside the defect": 6}, "sites_where_it_is_the_lowest_of_the_charges_tried_somewhere_in_the_gap": 2, "sites_by_unpaired_electrons": {"1": 6}, "sites_by_element_with_most_spin": {"C": 6}, "spin_on_the_added_C_where_the_state_has_unpaired_electrons": {"mean": 0.62, "standard_deviation": 0.11, "sites": 6}, "bonds_of_the_added_C": {"O": {"mean_number": 1.8, "mean_length_angstrom": 1.37}, "Al": {"mean_number": 1.2, "mean_length_angstrom": 1.97}}, "formation_energy_in_r2scan_ev": {"mean": 2.66, "standard_deviation": 0.44, "sites": 6}}, {"charge": "0", "sites_by_where_its_carriers_lie": {"on or beside the defect": 6}, "sites_where_it_is_the_lowest_of_the_charges_tried_somewhere_in_the_gap": 6, "sites_by_unpaired_electrons": {"0": 6}, "bonds_of_the_added_C": {"Al": {"mean_number": 2.0, "mean_length_angstrom": 1.98}, "O": {"mean_number": 1.0, "mean_length_angstrom": 1.28}}, "formation_energy_in_r2scan_ev": {"mean": 4.81, "standard_deviation": 0.6, "sites": 6}}, {"charge": "−1", "sites_by_where_its_carriers_lie": {"on or beside the defect": 6}, "sites_where_it_is_the_lowest_of_the_charges_tried_somewhere_in_the_gap": 5, "sites_by_unpaired_electrons": {"1": 6}, "sites_by_element_with_most_spin": {"C": 6}, "spin_on_the_added_C_where_the_state_has_unpaired_electrons": {"mean": 0.64, "standard_deviation": 0.11, "sites": 6}, "bonds_of_the_added_C": {"Al": {"mean_number": 2.5, "mean_length_angstrom": 1.99}, "O": {"mean_number": 1.0, "mean_length_angstrom": 1.4}}, "formation_energy_in_r2scan_ev": {"mean": 7.79, "standard_deviation": 0.61, "sites": 6}}, {"charge": "−2", "sites_by_where_its_carriers_lie": {"on or beside the defect": 6}, "sites_where_it_is_the_lowest_of_the_charges_tried_somewhere_in_the_gap": 4, "sites_by_unpaired_electrons": {"0": 6}, "bonds_of_the_added_C": {"Al": {"mean_number": 3.2, "mean_length_angstrom": 1.95}, "O": {"mean_number": 1.0, "mean_length_angstrom": 1.55}}, "formation_energy_in_r2scan_ev": {"mean": 11.23, "standard_deviation": 0.53, "sites": 6}}, {"charge": "−3", "sites_by_where_its_carriers_lie": {"on or beside the defect": 6}, "sites_where_it_is_the_lowest_of_the_charges_tried_somewhere_in_the_gap": 6, "sites_by_unpaired_electrons": {"1": 6}, "sites_by_element_with_most_spin": {"C": 6}, "spin_on_the_added_C_where_the_state_has_unpaired_electrons": {"mean": 0.76, "standard_deviation": 0.04, "sites": 6}, "bonds_of_the_added_C": {"Al": {"mean_number": 4.0, "mean_length_angstrom": 2.02}}, "formation_energy_in_r2scan_ev": {"mean": 14.71, "standard_deviation": 1.06, "sites": 6}}], "film": {"cells": 6, "atoms_in_a_cell": {"Al": 44, "O": 66}, "atoms_of_all_its_cells_by_number_of_bonds_in_r2scan": {"Al": {"4": 123, "5": 122, "6": 19}, "O": {"2": 13, "3": 342, "4": 41}}, "density_in_r2scan_rvv10_g_per_cm3": 3.18, "static_dielectric_constant_in_r2scan": 7.95, "electronic_dielectric_constant_in_r2scan": 2.79, "gap_in_hse06_ev": 5.46, "gap_in_r2scan_ev": 4.36, "cells_found_to_trap_one_hole_stably_with_nothing_added_in_hse06": "6 of 6", "level_of_that_hole_above_valence_edge_in_hse06_ev": {"mean": 0.62, "standard_deviation": 0.25, "sites": 6}, "cells_found_to_trap_one_electron_stably_with_nothing_added_in_hse06": "0 of 6"}, "run_times": ["a batch of r²SCAN relaxations in our DFT code, 329 runs (110 to 111 atoms): 11 to 1,320 s each on 16 vCPUs (AMD EPYC, Intel Xeon).", "a batch of r²SCAN single points in our DFT code, 6 runs (110 atoms): 9 to 12 s each on 16 vCPUs (AMD EPYC).", "a batch of HSE06 relaxations in our DFT code, 54 runs (110 to 111 atoms): 52 to 382 s each on 16 vCPUs (AMD EPYC, Intel Xeon).", "a batch of HSE06 single points in our DFT code, 12 runs (110 to 111 atoms): 19 to 1,212 s each on 16 vCPUs (AMD EPYC)."]}